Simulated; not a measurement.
{"material": "amorphous SiO₂/largely crystalline HfO₂ with an oxide layer of 75% Pb and 25% V", "family": "dipole layers between amorphous silica and largely crystalline hafnia", "design": {"dopant": "Pb", "codopant": "V", "share": 25}, "added_cations_1e14_per_cm2": {"Pb": 5.44, "V": 1.81}, "method": "Learned potentials made this structure. NEP89 quenched the two films, and PET-MAD relaxed them, and then, with every mass set to 25 u, melted the middle of the stack at 5000 K, held it at 3200 K for 4.5 ps, cooled it to 1400 K in 9 ps and then to 100 K, and relaxed it. r²SCAN at 500 eV (PAW, Γ point, dipole correction) then relaxed it for up to 12 steps, towards 0.12 eV/Å. Atoms tagged 0 stayed where the potentials put them, and those tagged 2 moved as one body. The undoped stacks' and crystalline oxides' values were calculated beforehand in the DFT code, with the same PAW files. A threshold shift is the vacuum step of a blank, which is the same stack with a layer of HfO₂, less this stack's.", "check_against_measurements": "This method missed its check: for six elements, differences between mean shifts were 0.32 V off, where 0.25 was allowed and predicting no change gives 0.44. That supports a large change's direction, and not its size. The other quantities are unchecked. No measured shift was compared for Pb. No measured shift was compared for V.", "limits": "There is no silicon channel, gate metal or fixed charge, and the layer was put at the interface by hand. The potentials have no explicit long-range electrostatics. PET-MAD's energies favour large dipoles more than r²SCAN's do, so it probably exaggerates differences between layers. The slab's free faces can set its gap. The melt's height is fixed by an assumed volume for each oxide, which the added thickness mostly repeats.", "note": "This is one small glass. Its step scatters from glass to glass by 0.6 to 1.2 V, depending on the layer, so only the mean of many is a prediction. A state's shares are as the DFT code divides it among the atoms, and another division would give other shares.", "zero_of_the_shifts": "The blank only adds HfO₂ to HfO₂, which should shift nothing, yet its vacuum step lies 0.26 ± 0.05 V from that of the stack with no layer, for an unknown cause. So the zero of these shifts is unsure by about that much, and those from the blank were mostly more negative than the measured ones.", "threshold_shift_of_all_cells_V": {"mean": -0.784, "standard_error": 0.07, "cells": 127, "mean_from_the_stack_with_no_layer": -0.523}, "r2SCAN": {"vacuum_step_hafnia_less_silica_eV": -0.792, "slab_gap_eV": 2.847, "highest_filled_state_shares": {"Si": 0.02, "O": 0.71, "Hf": 0.02, "V": 0.03, "Pb": 0.22}, "lowest_empty_state_shares": {"Si": 0.0, "O": 0.27, "Hf": 0.05, "V": 0.67, "Pb": 0.01}, "threshold_shift_V": -1.229, "largest_force_left_eV_per_angstrom": 0.195, "dopants": {"Pb": {"effective_coordination_number": 4.11, "oxygen_bond_angstrom": 2.438, "share_of_its_oxygens_on_Si": 0.18, "share_of_its_oxygens_on_Hf": 0.82}, "V": {"effective_coordination_number": 3.83, "oxygen_bond_angstrom": 1.706, "share_of_its_oxygens_on_Si": 0.12, "share_of_its_oxygens_on_Hf": 0.75}}, "Si_O_Si_bridges": 46, "oxygens_on_one_Si": 4, "O_O_bonds": 0}, "structure_from_the_learned_potentials": {"cell_angstrom": [10.5, 10.5, 30.0], "elements": "Si O O Si O O Si O O O O O O O O O O O Si Si O Si O O O O Si Si O O Si O O Si Si O Si O Si Si O O O O Si Si O O O O O O O Si Si O O O Si Si Si O O Si O O O Si O O O Si O Hf Hf O Hf O O O Hf O O Hf O O O O O O Hf Hf Hf O O O O Hf O Hf Hf O O Hf Hf O O Hf O Hf Hf O Hf O Hf O Hf O O O O O Hf O O Hf O O O Hf O O O O O O O O O O O Hf O Hf O V O O O O O O O Pb Pb Pb Pb Pb V O Pb O O", "tags": "1101100101110010011011110110010001000101000001111001001000110110100010101112221221122122211212112222111212211222211211112211221211212112212211121111111111111111111", "positions_angstrom": [[2.867, 9.592, 11.203], [3.538, 6.851, 9.815], [6.627, 9.704, 5.576], [9.596, 1.87, 12.064], [9.088, 6.669, 14.558], [6.718, 4.893, 7.769], [4.509, 2.993, 8.482], [5.904, 2.875, 9.278], [7.6, 8.615, 7.867], [0.491, 1.38, 12.777], [5.195, 6.197, 11.666], [7.165, 9.528, 10.606], [5.556, 5.339, 5.432], [1.045, 4.351, 6.093], [3.998, 9.834, 10.064], [8.348, 3.036, 8.433], [1.243, 9.675, 5.706], [7.26, 4.676, 10.425], [0.927, 5.939, 11.256], [0.204, 8.68, 6.483], [3.399, 8.262, 11.994], [7.786, 9.675, 12.123], [2.853, 0.328, 12.249], [0.852, 7.026, 10.076], [4.457, 6.346, 7.552], [8.591, 0.589, 12.11], [3.696, 6.765, 11.411], [7.862, 9.688, 6.652], [9.864, 2.401, 6.396], [0.554, 4.528, 10.619], [4.021, 10.445, 8.592], [7.293, 3.114, 5.984], [2.915, 6.08, 5.459], [0.747, 3.04, 10.034], [3.371, 5.82, 8.614], [4.822, 3.277, 6.903], [7.117, 3.914, 9.013], [9.292, 8.48, 9.977], [1.555, 5.878, 6.348], [6.734, 6.064, 11.086], [3.652, 4.265, 9.032], [3.831, 10.454, 5.472], [1.917, 5.953, 7.93], [3.85, 1.557, 8.682], [6.113, 4.17, 6.431], [2.012, 1.722, 12.311], [6.971, 7.106, 9.873], [10.36, 6.321, 12.409], [10.226, 7.43, 17.225], [1.891, 1.73, 6.325], [5.171, 9.845, 7.61], [2.006, 2.353, 10.805], [8.015, 0.734, 7.141], [0.844, 2.901, 6.829], [8.996, 7.011, 12.993], [9.223, 9.119, 5.974], [2.683, 10.059, 7.756], [0.941, 3.118, 8.443], [0.368, 8.502, 9.644], [7.739, 8.474, 9.496], [2.395, 0.167, 6.27], [2.433, 5.857, 11.919], [6.621, 9.742, 13.216], [8.362, 2.306, 6.962], [1.376, 9.464, 10.513], [4.749, 7.971, 5.553], [0.517, 7.113, 6.091], [4.431, 6.442, 5.938], [7.662, 6.337, 12.371], [0.293, 8.938, 8.09], [9.952, 2.183, 10.504], [5.069, 9.499, 6.011], [0.976, 10.244, 18.482], [3.081, 1.919, 20.581], [7.233, 9.597, 17.884], [3.657, 9.131, 22.748], [4.775, 7.383, 23.037], [6.14, 0.38, 24.51], [2.813, 0.954, 16.637], [3.656, 5.637, 22.749], [4.772, 0.382, 23.035], [2.004, 5.271, 18.98], [4.799, 2.141, 14.94], [7.438, 9.126, 24.138], [3.657, 2.134, 22.747], [0.064, 2.435, 17.225], [8.908, 5.629, 22.749], [6.184, 2.126, 22.551], [8.582, 0.376, 24.56], [8.906, 3.048, 12.885], [8.124, 3.042, 17.133], [2.19, 9.13, 24.142], [1.621, 6.878, 17.559], [3.333, 3.884, 24.561], [3.938, 9.531, 18.149], [4.246, 1.934, 19.004], [8.582, 3.874, 24.559], [4.772, 3.885, 23.035], [8.587, 7.378, 24.566], [7.435, 2.125, 24.136], [1.651, 3.668, 17.716], [9.988, 7.683, 20.864], [3.961, 3.83, 20.951], [2.187, 2.132, 24.137], [4.856, 5.365, 16.745], [0.891, 3.882, 24.511], [8.909, 9.126, 22.748], [0.801, 9.102, 20.395], [6.358, 6.518, 16.036], [10.026, 7.378, 23.04], [10.022, 3.877, 23.036], [0.938, 9.121, 22.558], [7.437, 5.627, 24.138], [10.099, 0.287, 20.777], [4.15, 9.227, 20.123], [3.339, 7.384, 24.568], [10.197, 1.403, 19.052], [6.158, 3.475, 17.086], [8.702, 4.815, 16.553], [6.238, 9.454, 19.647], [6.186, 9.124, 22.554], [6.145, 7.378, 24.511], [3.622, 5.658, 20.158], [2.229, 7.893, 19.459], [6.141, 3.881, 24.509], [2.187, 5.633, 24.141], [4.715, 0.518, 21.022], [0.934, 2.126, 22.553], [6.175, 0.652, 17.226], [8.421, 6.886, 16.559], [6.185, 5.628, 22.553], [8.362, 1.846, 15.569], [0.935, 5.626, 22.555], [8.629, 2.666, 19.055], [1.435, 2.489, 19.521], [3.333, 0.384, 24.56], [8.906, 2.125, 22.745], [8.906, 0.108, 18.009], [0.896, 7.377, 24.516], [0.891, 0.382, 24.51], [2.462, 10.401, 20.61], [4.695, 1.974, 17.026], [4.523, 7.387, 20.897], [10.023, 0.376, 23.036], [7.712, 8.903, 15.984], [2.424, 10.023, 17.452], [1.952, 8.806, 16.438], [3.461, 3.66, 16.979], [1.043, 5.14, 16.57], [4.92, 5.545, 18.786], [3.417, 6.669, 16.739], [7.694, 7.611, 18.316], [2.531, 2.814, 13.382], [10.195, 4.443, 14.713], [6.534, 1.548, 20.197], [5.662, 8.472, 14.9], [9.668, 0.033, 15.783], [7.56, 7.467, 20.539], [4.163, 3.396, 13.912], [4.328, 4.869, 14.714], [6.929, 1.874, 13.641], [5.184, 3.388, 12.64], [8.911, 8.586, 12.644]]}, "structure_after_r2SCAN": {"cell_angstrom": [10.5, 10.5, 30.0], "elements": "Si O O Si O O Si O O O O O O O O O O O Si Si O Si O O O O Si Si O O Si O O Si Si O Si O Si Si O O O O Si Si O O O O O O O Si Si O O O Si Si Si O O Si O O O Si O O O Si O Hf Hf O Hf O O O Hf O O Hf O O O O O O Hf Hf Hf O O O O Hf O Hf Hf O O Hf Hf O O Hf O Hf Hf O Hf O Hf O Hf O O O O O Hf O O Hf O O O Hf O O O O O O O O O O O Hf O Hf O V O O O O O O O Pb Pb Pb Pb Pb V O Pb O O", "tags": "1101100101110010011011110110010001000101000001111001001000110110100010101112221221122122211212112222111212211222211211112211221211212112212211121111111111111111111", "positions_angstrom": [[2.857, 9.598, 11.201], [3.489, 6.861, 9.81], [6.627, 9.704, 5.576], [9.538, 1.84, 11.999], [8.968, 6.664, 14.575], [6.718, 4.893, 7.769], [4.509, 2.993, 8.482], [5.909, 2.866, 9.262], [7.6, 8.615, 7.867], [0.396, 1.229, 12.677], [5.155, 6.2, 11.622], [7.025, 9.498, 10.593], [5.556, 5.339, 5.432], [1.045, 4.351, 6.093], [3.988, 9.837, 10.063], [8.348, 3.036, 8.433], [1.243, 9.675, 5.706], [7.229, 4.66, 10.431], [0.843, 5.972, 11.258], [0.204, 8.68, 6.483], [3.389, 8.27, 11.99], [7.635, 9.737, 12.102], [2.828, 0.331, 12.251], [0.754, 7.03, 10.048], [4.457, 6.346, 7.552], [8.481, 0.611, 11.988], [3.647, 6.767, 11.407], [7.862, 9.688, 6.652], [9.864, 2.401, 6.396], [0.503, 4.544, 10.627], [4.021, 10.445, 8.592], [7.293, 3.114, 5.984], [2.915, 6.08, 5.459], [0.712, 3.058, 10.034], [3.371, 5.82, 8.614], [4.822, 3.277, 6.903], [7.117, 3.914, 9.013], [9.26, 8.622, 10.003], [1.555, 5.878, 6.348], [6.7, 6.053, 11.08], [3.652, 4.265, 9.032], [3.831, 10.454, 5.472], [1.917, 5.953, 7.93], [3.85, 1.557, 8.682], [6.113, 4.17, 6.431], [1.909, 1.677, 12.305], [7.024, 7.08, 9.873], [10.271, 6.414, 12.388], [9.919, 7.104, 17.31], [1.891, 1.73, 6.325], [5.171, 9.845, 7.61], [1.956, 2.36, 10.821], [8.015, 0.734, 7.141], [0.844, 2.901, 6.829], [8.888, 7.027, 13.014], [9.223, 9.119, 5.974], [2.683, 10.059, 7.756], [0.941, 3.118, 8.443], [0.333, 8.531, 9.651], [7.715, 8.49, 9.504], [2.395, 0.167, 6.27], [2.356, 5.898, 11.908], [6.486, 9.998, 13.194], [8.362, 2.306, 6.962], [1.372, 9.461, 10.51], [4.749, 7.971, 5.553], [0.517, 7.113, 6.091], [4.431, 6.442, 5.938], [7.594, 6.283, 12.392], [0.293, 8.938, 8.09], [9.912, 2.189, 10.45], [5.069, 9.499, 6.011], [0.433, 10.122, 18.419], [2.658, 1.714, 20.538], [6.815, 9.554, 17.745], [3.288, 8.996, 22.665], [4.405, 7.247, 22.954], [5.77, 0.244, 24.426], [2.281, 0.869, 16.521], [3.286, 5.501, 22.666], [4.403, 0.246, 22.951], [1.908, 5.009, 18.944], [4.684, 2.166, 14.86], [7.068, 8.99, 24.055], [3.288, 1.998, 22.664], [-0.288, 2.34, 17.246], [8.538, 5.493, 22.666], [5.814, 1.99, 22.468], [8.212, 0.24, 24.477], [8.911, 3.033, 12.835], [8.002, 2.832, 17.125], [1.82, 8.994, 24.059], [1.312, 6.692, 17.61], [2.964, 3.748, 24.478], [3.327, 9.505, 18.167], [3.621, 1.821, 18.806], [8.212, 3.739, 24.476], [4.402, 3.749, 22.952], [8.217, 7.242, 24.483], [7.065, 1.99, 24.052], [1.508, 3.379, 17.685], [9.577, 7.551, 20.792], [3.877, 3.603, 20.847], [1.817, 1.997, 24.054], [4.511, 5.334, 16.675], [0.521, 3.747, 24.428], [8.539, 8.99, 22.665], [0.403, 8.953, 20.322], [6.11, 6.368, 16.15], [9.656, 7.242, 22.957], [9.652, 3.742, 22.952], [0.568, 8.985, 22.475], [7.068, 5.491, 24.055], [9.688, 0.132, 20.739], [3.824, 9.146, 20.069], [2.969, 7.249, 24.485], [9.785, 1.339, 19.122], [5.998, 2.751, 17.369], [8.351, 4.661, 16.468], [5.746, 9.338, 19.417], [5.816, 8.988, 22.471], [5.776, 7.242, 24.428], [3.492, 5.448, 20.08], [1.767, 7.728, 19.413], [5.771, 3.745, 24.426], [1.817, 5.497, 24.058], [4.382, 0.464, 20.895], [0.564, 1.99, 22.47], [5.385, -0.104, 16.588], [8.112, 6.78, 16.512], [5.815, 5.492, 22.47], [8.085, 1.751, 15.422], [0.565, 5.491, 22.472], [8.341, 2.707, 19.171], [1.014, 2.387, 19.547], [2.963, 0.248, 24.476], [8.537, 1.989, 22.662], [8.271, 0.395, 17.876], [0.526, 7.241, 24.433], [0.522, 0.246, 24.427], [2.056, 10.282, 20.566], [4.347, 1.685, 16.872], [4.168, 7.258, 20.788], [9.653, 0.241, 22.953], [7.546, 8.804, 15.892], [1.883, 9.928, 17.366], [1.483, 8.631, 16.418], [3.286, 3.494, 16.766], [0.848, 4.883, 16.629], [4.804, 5.27, 18.727], [3.152, 6.636, 16.792], [7.486, 7.705, 18.247], [2.309, 2.762, 13.435], [10.001, 4.402, 14.762], [5.927, 2.18, 20.043], [5.454, 8.723, 14.838], [9.341, -0.068, 15.697], [7.216, 7.397, 20.433], [3.938, 3.411, 13.879], [4.106, 4.92, 14.627], [6.788, 2.005, 13.489], [4.843, 3.424, 12.533], [8.678, 8.603, 12.689]]}, "run_times": ["melt and quench of 2 cells with the learned potential PET-MAD, 64 runs (163 atoms): 3,244 to 5,828 s each on 4 vCPUs (AMD EPYC, Intel Xeon).", "r²SCAN relaxation, 127 runs (163 atoms): 108 to 819 s each on 16 vCPUs (AMD EPYC, Intel Xeon).", "HSE06 single point, 4 runs (163 atoms): 756 to 891 s each on 16 vCPUs (AMD EPYC)."]}